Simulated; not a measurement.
{"formula": "CsCaICl2", "space_group": "P4/mmm", "property": "Bader charges", "method": {"name": "r²SCAN+rVV10, with Bader's analysis of the density", "program": "our DFT code", "known_error": "In our tests on over 100 crystals, our DFT code's and VASP's mean charges of an element differed by 0.01 e in the median, and by about 0.3 e at most, in perchlorates, where our DFT code's match a calculation with all the electrons."}, "notes": ["A Bader charge is not an oxidation state: in a salt it's usually smaller, and in an alloy it also counts how the atoms share the space.", "Our own script averages the atoms' charges, and gives any maximum of the density on a bond between two like atoms of a non-metal or metalloid to those atoms.", "The values leave out spin–orbit coupling.", "The remaining notes are on the crystal's structure and ground state.", "The gap of a halide in r²SCAN+rVV10 is typically 25 to 35% too narrow, by our tests.", "With spin–orbit coupling a gap in r²SCAN+rVV10 is usually too narrow, so it needn't be nearer the real one than the gap without."], "values": {"mean_charges_e": {"Cs": 0.86, "Ca": 1.57, "I": -0.76, "Cl": -0.83}, "mean_basin_volumes_Å3": {"Cs": 40.9, "Ca": 13.2, "I": 50.6, "Cl": 37.0}}, "structure": {"cell": {"a": 5.407, "c": 6.138}, "sites": [["Cs", "1a", 0, 0, 0], ["Ca", "1d", 0.5, 0.5, 0.5], ["I", "1c", 0.5, 0.5, 0], ["Cl", "2e", 0, 0.5, 0.5]], "relaxed_in": "r²SCAN+rVV10", "starting_structure": "a calculated one from the Alexandria database"}, "ground_state": {"method": "r²SCAN+rVV10", "program": "our DFT code", "energy_above_hull_meV_per_atom": 43, "magnetic_order": "none"}, "run_times": {"this_property": ["Our DFT code, r²SCAN+rVV10 single point with Bader charges (5 atoms, 200 k-points): 10 s on 4 vCPUs (Intel Xeon)."]}}